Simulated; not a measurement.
{"formula": "WRh2Zn2", "space_group": "Cmmm", "property": "optical response and colour of a metal", "method": {"name": "r²SCAN", "program": "dft", "known_error": "In our tests on 21 metals, its reflectance near 633 nm missed the measured one by 4 percentage points in the median, but by 19 to 28 in copper, TiN and AuAl₂, and in an earlier test by 38 in VN."}, "notes": ["The spectrum is that of independent particles, without local fields or spin–orbit coupling. The free electrons' damping isn't calculated, but taken as 0.1 eV. The transitions between bands are smeared by 0.1 eV, and their lifetimes, which would smooth peaks and dips, are left out.", "A reflectance is a flat surface's at normal incidence, and the colour is that of its mirror reflection in daylight. They and ε are means over polarisations. The film is free-standing and has that mean ε, and the sunlight is AM1.5G. The sphere is far smaller than the wavelength, and a value for a range is a mean over photon energy.", "The lowest plasmon is taken as the first energy at which ε₁ rises through zero with an ε₂ under 2, or under 5 if that zero is sharp. The strongest peak of energy loss can lie far higher. Over 8 eV ε₁ often grazes zero, so the plasmon can be many eV wide, and another zero could have counted. Its energy hasn't been tested against measurement."], "values": {"unscreened_plasma_energy_of_free_electrons_eV": 5.68, "least_unscreened_plasma_energy_over_polarisations_eV": 5.21, "polarisation_of_plasmon_and_onset": "along c", "lowest_plasmon_eV": 13.39, "interband_onset_eV": null, "reflectance_percent": {"450 nm": 65, "550 nm": 63, "633 nm": 64, "650 nm": 64}, "permittivity_at_633_nm": {"ε1": -4.6, "ε2": 33}, "interband_ε2": {"0.5 eV": 45, "0.75 eV": 30, "1 eV": 34, "1.25 eV": 33, "1.5 eV": 36, "2 eV": 31, "3 eV": 17, "5 eV": 11}, "plasmonic_quality_−ε1/ε2_at_633_nm": 0.14, "colour_CIELAB": {"L*": 84, "a*": 0, "b*": -1, "C*": 1}, "sunlight_absorbed_by_an_opaque_piece_percent": 36, "daylight_through_a_10_nm_film_percent": 14, "width_of_hyperbolic_range_eV": 0.0, "absorption_of_a_small_sphere_in_water_um2_per_um3": {"400 to 700 nm": 11, "700 to 1350 nm": 3.9}, "mean_interband_ε2_from_800_to_2500_nm": 34}, "structure": {"cell": {"a": 2.79, "b": 18.692, "c": 2.806}, "sites": [["W", "2a", 0, 0, 0], ["Rh", "4j", 0, 0.4024, 0.5], ["Zn", "4i", 0, 0.1896, 0]], "relaxed_in": "r²SCAN", "starting_structure": "a calculated one from the Alexandria database"}, "ground_state": {"method": "r²SCAN", "program": "dft", "energy_above_hull_meV_per_atom": 131, "magnetic_order": "none"}, "notes_on_the_results": {"notes": ["The free electrons' plasma energy is 5.68 eV (5.7 along a, 5.2 along b and 6.1 along c). The plasmon is given for light polarised along c, where the crystal conducts best. That polarisation's ε₁ first rises through zero at 1.16 eV, but with an ε₂ of 26 that is too damped to count as a plasmon. The lowest zero that is sharp, or has little loss, is the plasmon at 13.39 eV.", "Up to 8 eV, the mean ε₂ of the transitions between bands has a local peak of 39 at 1.7 eV. For light polarised along c, the ε₂ of the transitions between bands is already over 1 at 0.3 eV, the lowest energy that is looked at, so no onset is given. A clear window, in which it stays under 1 just above the plasmon, is looked for only where the plasmon lies under 5 eV.", "At 633 nm, by axis, ε is 4.7 + 32i along a, −18 + 35i along b and −0.64 + 32i along c. Depending on the polarisation, it reflects 59% along a, 72% along b and 61% along c, a contrast of 13 points.", "The absorption of a small sphere of it in water has no strong, clear peak between 0.5 and 5 eV, but rises to 53 μm² per μm³ by 5 eV. The sphere's plasmon needs ε₁ near −3.5 and a small ε₂.", "From 1.49 eV to 2.39 eV, ε₁ is negative for one polarisation and positive for another, and that is the widest of several such stretches. But to count as hyperbolic it has to be larger in size than ε₂ in both, and no such range is 0.05 eV wide. Within that stretch it comes nearest at 1.74 eV, where ε is 8.8 + 33i along a, −13 + 49i along b and 4.6 + 35i along c."]}, "run_times": {"this_property": ["r²SCAN single point with independent-particle optics (5 atoms, 960 k-points, 480-point k-mesh for the optics, 77 bands, k·p interpolation between the k-points): 51 s on 4 vCPUs (AMD EPYC)."]}}